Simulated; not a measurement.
{"material": "amorphous SiO₂/largely crystalline HfO₂ with an oxide layer of 50% B and 50% Ba, at 10.9×10¹⁴ cations/cm²", "family": "thinner and thicker dipole layers between amorphous silica and largely crystalline hafnia", "design": {"dopant": "B", "codopant": "Ba", "share": 50, "cations": 12}, "added_cations_1e14_per_cm2": {"B": 5.44, "Ba": 5.44}, "method": "Learned potentials made this structure. NEP89 quenched the two films, and PET-MAD relaxed them, and then, with every mass set to 25 u, melted the middle of the stack at 5000 K, held it at 3200 K for 4.5 ps, cooled it to 1400 K in 9 ps and then to 100 K, and relaxed it. r²SCAN at 500 eV (PAW, Γ point, dipole correction) then relaxed it for up to 12 steps, towards 0.12 eV/Å. Atoms tagged 0 stayed where the potentials put them, and those tagged 2 moved as one body. The undoped stacks' and crystalline oxides' values were calculated beforehand in the DFT code, with the same PAW files. A threshold shift is the vacuum step of a blank, which is the same stack with a layer of HfO₂, less this stack's. The blank's layer has as many cations as this one. What HSE06 adds to the blank is taken from a blank with eight. No cell was tested for whether bonds still join the silica to the hafnia.", "check_against_measurements": "At this dose the method failed its check. With La, Al and Y, mean shifts from the blank were 0.37 V off, where predicting no shift gives 0.29, though the three came out in the measured order. From the stack with no layer, which wasn't the check's zero, they were 0.20 V off. The measured values were interpolated or scaled from other doses, and the other elements and quantities are unchecked at this one. No measured shift was compared for B. No measured shift was compared for Ba.", "limits": "There is no silicon channel, gate metal or fixed charge, and the layer was put at the interface by hand. The potentials have no explicit long-range electrostatics. PET-MAD's energies favour large dipoles more than r²SCAN's do, so it probably exaggerates differences between layers. The slab's free faces can set its gap. The melt's height is fixed by an assumed volume for each oxide, which the added thickness mostly repeats.", "note": "This is one small glass. Its step scatters from glass to glass by 0.6 to 1.2 V, depending on the layer, so only the mean of many is a prediction. A state's shares are as the DFT code divides it among the atoms, and another division would give other shares.", "zero_of_the_shifts": "The blank only adds HfO₂ to HfO₂, which should shift nothing, yet its vacuum step lies 0.41 ± 0.05 V from that of the stack with no layer, for an unknown cause. So the zero of these shifts is unsure by about that much, and those from the blank were mostly more negative than the measured ones.", "threshold_shift_of_all_cells_V": {"mean": -1.171, "standard_error": 0.091, "cells": 126, "mean_from_the_stack_with_no_layer": -0.758}, "r2SCAN": {"vacuum_step_hafnia_less_silica_eV": -0.772, "slab_gap_eV": 4.159, "highest_filled_state_shares": {"O": 0.94, "Si": 0.0, "Hf": 0.01, "B": 0.01, "Ba": 0.03}, "lowest_empty_state_shares": {"O": 0.4, "Si": 0.0, "Hf": 0.6, "B": 0.0, "Ba": 0.0}, "threshold_shift_V": -1.775, "largest_force_left_eV_per_angstrom": 0.116, "dopants": {"B": {"effective_coordination_number": 2.95, "oxygen_bond_angstrom": 1.381, "share_of_its_oxygens_on_Si": 0.44, "share_of_its_oxygens_on_Hf": 0.33}, "Ba": {"effective_coordination_number": 5.1, "oxygen_bond_angstrom": 2.679, "share_of_its_oxygens_on_Si": 0.48, "share_of_its_oxygens_on_Hf": 0.39}}, "Si_O_Si_bridges": 42, "oxygens_on_one_Si": 13, "O_O_bonds": 0}, "structure_from_the_learned_potentials": {"cell_angstrom": [10.5, 10.5, 30.0], "elements": "O O Si O O O O Si Si O O Si O O O Si O O Si Si Si O O Si O O O Si O O Si Si O O O O O Si Si O O O Si Si O O Si O O Si O O O O O O O O O Si O Si Si O O O O Si Si O O Si Hf O O O Hf Hf O O O Hf O Hf O Hf Hf O O Hf Hf O O O O Hf O O O O Hf Hf O Hf Hf O O O O O O O O O Hf Hf Hf Hf O O O O O Hf O O Hf O O O O Hf O O O Hf Hf O O O Hf O O O B B O Ba Ba O O B Ba B O O B O O O O O Ba Ba O Ba O B O O O", "tags": "100010111010110001101101111100110011101101010001000101011110010100001000112212121111212222222122211212122112112211121222122111111112122211221221111111111111111111111111111", "positions_angstrom": [[8.492, 2.57, 11.945], [0.514, 7.755, 7.827], [7.578, 5.099, 5.865], [5.448, 2.96, 7.22], [9.688, 0.664, 12.622], [6.96, 9.418, 5.648], [7.357, 3.591, 9.628], [8.628, 3.438, 10.638], [2.571, 0.564, 9.227], [1.35, 4.02, 5.281], [1.533, 10.095, 12.918], [0.034, 3.964, 6.265], [1.156, 1.39, 9.336], [4.137, 2.159, 12.723], [3.249, 5.728, 5.511], [6.077, 6.374, 8.119], [7.47, 6.648, 5.292], [9.555, 6.348, 9.168], [8.125, 0.88, 12.08], [3.808, 7.034, 6.275], [5.978, 4.314, 10.128], [9.901, 2.822, 9.788], [5.039, 7.69, 5.447], [0.233, 3.981, 17.39], [10.429, 7.025, 11.58], [7.979, 0.665, 10.421], [6.641, 1.364, 12.814], [6.885, 8.626, 11.499], [6.71, 7.757, 7.552], [0.316, 5.029, 7.457], [6.586, 0.339, 9.657], [2.676, 9.532, 11.921], [4.504, 6.445, 7.649], [2.979, 3.756, 7.352], [8.939, 4.936, 11.23], [2.909, 0.161, 10.758], [7.989, 5.813, 17.69], [4.164, 3.02, 8.177], [9.165, 6.456, 10.709], [7.729, 9.668, 12.405], [4.05, 3.232, 5.028], [1.616, 6.076, 9.681], [5.555, 2.891, 5.613], [0.204, 0.084, 13.732], [9.461, 0.794, 8.459], [3.743, 1.508, 8.585], [9.966, 0.881, 6.93], [5.559, 1.384, 10.413], [0.534, 10.145, 6.617], [2.902, 4.169, 5.761], [2.411, 9.718, 8.357], [6.087, 5.905, 9.689], [6.595, 4.036, 5.101], [5.84, 3.774, 11.654], [0.008, 2.388, 6.653], [4.055, 4.593, 16.777], [6.205, 9.31, 10.185], [10.004, 9.525, 14.672], [4.027, 9.244, 12.732], [0.559, 6.25, 8.468], [9.084, 4.483, 5.7], [5.493, 2.124, 11.905], [1.488, 8.949, 7.271], [4.551, 3.866, 9.476], [8.576, 0.774, 6.12], [6.12, 1.372, 5.438], [6.996, 5.216, 7.401], [7.029, 0.372, 6.374], [1.534, 6.691, 11.241], [2.605, 8.134, 6.385], [6.599, 0.377, 7.999], [6.583, 7.89, 5.928], [4.42, 3.891, 20.754], [2.987, 8.925, 21.242], [6.525, 5.482, 24.963], [1.606, 0.234, 23.157], [1.705, 5.424, 19.465], [2.717, 8.981, 23.439], [4.529, 2.432, 17.715], [9.383, 3.733, 22.959], [5.8, 7.242, 19.192], [9.467, 7.632, 17.663], [2.428, 0.339, 19.648], [9.502, 3.635, 20.754], [4.083, 1.984, 24.928], [1.608, 8.84, 19.471], [0.13, 0.231, 24.545], [4.136, 0.235, 22.963], [9.331, 1.984, 24.919], [2.72, 1.984, 23.448], [7.967, 5.482, 23.436], [9.33, 5.487, 24.915], [6.526, 8.977, 24.964], [2.754, 1.98, 21.253], [1.274, 1.982, 24.972], [5.382, 0.229, 24.548], [4.133, 3.731, 22.964], [0.226, 9.011, 20.891], [7.806, 8.755, 17.481], [6.852, 3.73, 23.157], [4.382, 7.281, 20.783], [5.38, 7.229, 24.542], [8.176, 0.315, 19.305], [5.381, 3.73, 24.549], [7.969, 1.981, 23.441], [8.322, 5.425, 21.288], [2.988, 5.456, 21.202], [1.603, 3.732, 23.158], [5.307, 2.036, 20.758], [5.496, 9.015, 21.011], [9.38, 7.231, 22.952], [6.853, 0.231, 23.154], [1.25, 5.232, 17.378], [5.561, 5.553, 21.128], [6.353, 2.091, 18.731], [0.128, 3.732, 24.547], [6.984, 9.074, 19.468], [2.717, 5.484, 23.442], [1.273, 5.485, 24.966], [9.385, 0.236, 22.957], [8.362, 7.325, 19.563], [4.131, 7.23, 22.958], [6.526, 1.978, 24.968], [4.356, 0.21, 20.748], [8.488, 1.966, 21.41], [0.322, 5.341, 21.014], [9.379, 0.214, 20.882], [5.545, 0.08, 19.054], [3.199, 4.001, 19.01], [5.694, 4.118, 19.098], [1.499, 3.598, 14.558], [0.128, 7.232, 24.539], [8.16, 9.074, 21.31], [1.6, 7.232, 23.147], [4.083, 8.98, 24.914], [7.967, 8.981, 23.434], [7.077, 5.502, 19.631], [0.795, 2.62, 16.646], [6.851, 7.231, 23.146], [1.275, 8.979, 24.964], [9.743, 7.114, 20.95], [9.332, 8.983, 24.909], [4.081, 5.485, 24.919], [0.404, 7.045, 19.198], [3.97, 3.697, 17.794], [8.189, 4.983, 16.577], [0.209, 3.774, 19.021], [5.511, 6.747, 16.623], [1.891, 3.045, 12.065], [4.388, 7.52, 14.385], [2.934, 7.242, 19.236], [1.031, 2.568, 15.251], [1.943, 6.116, 15.006], [4.731, 8.168, 13.274], [2.226, 8.155, 11.202], [5.908, 7.839, 12.556], [1.835, 1.329, 20.445], [7.136, 1.908, 16.999], [7.31, 5.038, 15.562], [9.977, 6.965, 15.946], [8.028, 3.602, 19.455], [7.94, 7.43, 11.084], [5.612, 2.876, 15.227], [9.306, 0.609, 16.81], [0.485, 1.529, 20.507], [8.594, 7.529, 14.014], [0.698, 1.346, 14.675], [10.288, 1.633, 9.23], [9.308, 4.147, 16.619], [2.068, 5.656, 12.306], [0.305, 9.239, 17.988]]}, "structure_after_r2SCAN": {"cell_angstrom": [10.5, 10.5, 30.0], "elements": "O O Si O O O O Si Si O O Si O O O Si O O Si Si Si O O Si O O O Si O O Si Si O O O O O Si Si O O O Si Si O O Si O O Si O O O O O O O O O Si O Si Si O O O O Si Si O O Si Hf O O O Hf Hf O O O Hf O Hf O Hf Hf O O Hf Hf O O O O Hf O O O O Hf Hf O Hf Hf O O O O O O O O O Hf Hf Hf Hf O O O O O Hf O O Hf O O O O Hf O O O Hf Hf O O O Hf O O O B B O Ba Ba O O B Ba B O O B O O O O O Ba Ba O Ba O B O O O", "tags": "100010111010110001101101111100110011101101010001000101011110010100001000112212121111212222222122211212122112112211121222122111111112122211221221111111111111111111111111111", "positions_angstrom": [[8.561, 2.572, 11.949], [0.514, 7.755, 7.827], [7.578, 5.099, 5.865], [5.448, 2.96, 7.22], [9.819, 0.644, 12.462], [6.96, 9.418, 5.648], [7.398, 3.61, 9.635], [8.674, 3.448, 10.643], [2.583, 0.554, 9.232], [1.35, 4.02, 5.281], [1.58, 9.889, 12.85], [0.034, 3.964, 6.265], [1.164, 1.365, 9.35], [4.189, 2.09, 12.689], [3.249, 5.728, 5.511], [6.077, 6.374, 8.119], [7.47, 6.648, 5.292], [9.568, 6.336, 9.161], [8.214, 0.873, 12.034], [3.808, 7.034, 6.275], [6.004, 4.312, 10.13], [9.925, 2.822, 9.769], [5.039, 7.69, 5.447], [0.554, 3.83, 17.23], [10.546, 7.0, 11.537], [8.017, 0.691, 10.385], [6.715, 1.337, 12.758], [6.988, 8.626, 11.496], [6.71, 7.757, 7.552], [0.316, 5.029, 7.457], [6.624, 0.325, 9.65], [2.774, 9.446, 11.87], [4.504, 6.445, 7.649], [2.979, 3.756, 7.352], [9.003, 4.937, 11.241], [2.953, 0.122, 10.743], [8.332, 5.658, 17.533], [4.164, 3.02, 8.177], [9.245, 6.447, 10.712], [7.837, 9.679, 12.375], [4.05, 3.232, 5.028], [1.657, 6.04, 9.624], [5.555, 2.891, 5.613], [0.288, 0.034, 13.602], [9.461, 0.794, 8.459], [3.743, 1.508, 8.585], [9.966, 0.881, 6.93], [5.588, 1.369, 10.379], [0.534, 10.145, 6.617], [2.902, 4.169, 5.761], [2.411, 9.718, 8.357], [6.1, 5.906, 9.692], [6.595, 4.036, 5.101], [5.874, 3.746, 11.647], [0.008, 2.388, 6.653], [4.389, 4.475, 16.643], [6.286, 9.293, 10.183], [10.022, 9.556, 14.577], [4.126, 9.206, 12.692], [0.559, 6.25, 8.468], [9.084, 4.483, 5.7], [5.539, 2.086, 11.876], [1.488, 8.949, 7.271], [4.577, 3.864, 9.47], [8.576, 0.774, 6.12], [6.12, 1.372, 5.438], [6.996, 5.216, 7.401], [7.029, 0.372, 6.374], [1.64, 6.635, 11.184], [2.605, 8.134, 6.385], [6.599, 0.377, 7.999], [6.583, 7.89, 5.928], [4.761, 3.743, 20.596], [3.313, 8.76, 21.064], [6.868, 5.314, 24.789], [1.949, 0.066, 22.983], [2.034, 5.266, 19.305], [3.06, 8.813, 23.265], [4.846, 2.295, 17.562], [9.726, 3.564, 22.785], [6.122, 7.085, 19.023], [9.786, 7.511, 17.512], [2.759, 0.169, 19.456], [9.819, 3.47, 20.584], [4.425, 1.816, 24.754], [1.931, 8.676, 19.303], [0.473, 0.062, 24.371], [4.479, 0.067, 22.789], [9.674, 1.816, 24.745], [3.063, 1.816, 23.274], [8.31, 5.313, 23.262], [9.672, 5.318, 24.741], [6.869, 8.809, 24.79], [3.082, 1.798, 21.073], [1.616, 1.814, 24.798], [5.724, 0.06, 24.374], [4.476, 3.563, 22.79], [0.553, 8.844, 20.72], [8.102, 8.584, 17.305], [7.195, 3.561, 22.983], [4.713, 7.121, 20.61], [5.723, 7.061, 24.368], [8.5, 0.15, 19.141], [5.724, 3.562, 24.375], [8.311, 1.813, 23.267], [8.663, 5.262, 21.107], [3.326, 5.296, 21.036], [1.946, 3.564, 22.984], [5.635, 1.885, 20.602], [5.82, 8.859, 20.838], [9.723, 7.062, 22.778], [7.196, 0.062, 22.98], [1.577, 5.073, 17.222], [5.906, 5.403, 20.97], [6.667, 1.947, 18.572], [0.471, 3.564, 24.373], [7.307, 8.921, 19.311], [3.06, 5.315, 23.268], [1.615, 5.316, 24.792], [9.727, 0.067, 22.783], [8.683, 7.183, 19.406], [4.474, 7.061, 22.784], [6.868, 1.81, 24.794], [4.68, 0.058, 20.575], [8.821, 1.798, 21.235], [0.663, 5.176, 20.852], [9.712, 0.05, 20.714], [5.867, -0.061, 18.892], [3.52, 3.844, 18.857], [6.011, 3.974, 18.934], [1.735, 3.53, 14.458], [0.471, 7.063, 24.365], [8.486, 8.923, 21.138], [1.942, 7.064, 22.973], [4.426, 8.812, 24.74], [8.31, 8.812, 23.26], [7.408, 5.347, 19.462], [1.114, 2.455, 16.508], [7.194, 7.063, 22.972], [1.617, 8.81, 24.79], [10.076, 6.946, 20.78], [9.675, 8.814, 24.735], [4.424, 5.316, 24.745], [0.731, 6.885, 19.029], [4.296, 3.566, 17.649], [8.529, 4.856, 16.401], [0.513, 3.615, 18.853], [5.825, 6.619, 16.476], [1.936, 2.965, 12.009], [4.517, 7.493, 14.359], [3.259, 7.074, 19.06], [1.285, 2.47, 15.108], [2.253, 6.026, 14.901], [4.845, 8.146, 13.25], [2.388, 8.067, 11.116], [6.028, 7.832, 12.55], [2.166, 1.155, 20.255], [7.448, 1.806, 16.84], [7.654, 4.944, 15.384], [10.299, 6.867, 15.789], [8.339, 3.436, 19.294], [8.038, 7.432, 11.081], [5.886, 2.768, 15.108], [9.615, 0.526, 16.716], [0.818, 1.351, 20.316], [8.788, 7.435, 13.964], [0.89, 1.307, 14.458], [10.301, 1.626, 9.228], [9.644, 4.011, 16.434], [2.178, 5.582, 12.222], [0.611, 9.105, 17.844]]}, "run_times": ["melt and quench of 2 cells with the learned potential PET-MAD, 64 runs (171 atoms): 2,115 to 7,243 s each on 4 vCPUs (AMD EPYC, Intel Xeon).", "r²SCAN relaxation, 126 runs (171 atoms): 145 to 894 s each on 16 vCPUs (AMD EPYC, Intel Xeon).", "HSE06 single point, 4 runs (171 atoms): 556 to 896 s each on 16 vCPUs (AMD EPYC, Intel Xeon)."]}